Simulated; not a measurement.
{"formula": "TlBa2SbO6", "space_group": "Fm-3m", "property": "phonon spectrum", "method": {"name": "harmonic phonons by finite displacements in r²SCAN", "program": "Our DFT code for the forces and phonopy 4.13 for the interpolation, with our own scripts for the force constants and sums", "known_error": "In our tests of r²SCAN, 11 of 136 crystals with a measured structure had an imaginary mode, and in 7 crystals whose lowest mode was at 20i to 73i cm⁻¹, VASP's lay within 9 cm⁻¹ of it."}, "notes": ["The force constants are from frozen waves at 3 distinct wavevectors, on a superlattice that is at least 11 Å across.", "The zone's boundary is listed only where a wave doubles the cell.", "The dispersion's lines are in the reciprocal axes of the conventional cell, and run from Γ up to the wave that doubles the primitive cell. A point with * is interpolated, which is least sure for the lowest branches, and can make a real mode imaginary. Without the LO–TO splitting, its longitudinal modes may be too low at ζ = 0, and any interpolated point is less sure.", "A negative frequency is an imaginary one.", "The vibrations are calculated without spin–orbit coupling, which can shift them with such heavy atoms."], "caution": "Some of these results are doubtful; see the notes after them.", "values": {"has_imaginary_modes": true, "most_imaginary_frequency_cm-1": -108, "most_imaginary_at": "Γ", "highest_frequency_cm-1": 739, "optical_frequencies_at_gamma_cm-1": [-108, -108, -108, 100, 100, 100, 104, 104, 104, 155, 155, 155, 188, 188, 188, 284, 284, 284, 322, 322, 322, 425, 425, 609, 609, 609, 731], "frequencies_at_zone_boundary_cm-1": {"X": [-76, 77, 77, 78, 80, 80, 102, 102, 110, 128, 134, 134, 168, 168, 190, 211, 211, 221, 287, 287, 305, 305, 369, 380, 425, 614, 614, 621, 672, 713], "L": [-33, 74, 74, 79, 79, 80, 80, 87, 94, 115, 115, 141, 141, 150, 163, 185, 230, 230, 287, 287, 303, 303, 358, 372, 546, 546, 552, 552, 722, 723]}, "dispersion_cm-1": {"(ζ, 0, 0)": {"ζ = 0": [-108, -108, -108, 0, 0, 0, 100, 100, 100, 104, 104, 104, 155, 155, 155, 188, 188, 188, 284, 284, 284, 322, 322, 322, 425, 425, 609, 609, 609, 731], "ζ = 1/2*": [-92, 32, 32, 63, 63, 90, 91, 91, 93, 103, 103, 136, 164, 164, 169, 199, 199, 206, 279, 279, 324, 324, 324, 347, 426, 519, 612, 612, 641, 736], "ζ = 1": [-76, 77, 77, 78, 80, 80, 102, 102, 110, 128, 134, 134, 168, 168, 190, 211, 211, 221, 287, 287, 305, 305, 369, 380, 425, 614, 614, 621, 672, 713]}, "(ζ, ζ, 0)": {"ζ = 0": [-108, -108, -108, 0, 0, 0, 100, 100, 100, 104, 104, 104, 155, 155, 155, 188, 188, 188, 284, 284, 284, 322, 322, 322, 425, 425, 609, 609, 609, 731], "ζ = 1/2*": [19, 54, 71, 74, 78, 85, 89, 90, 102, 105, 112, 140, 141, 174, 175, 189, 209, 230, 283, 283, 304, 312, 352, 372, 494, 542, 554, 616, 687, 734], "ζ = 1": [-76, 77, 77, 78, 80, 80, 102, 102, 110, 128, 134, 134, 168, 168, 190, 211, 211, 221, 287, 287, 305, 305, 369, 380, 425, 614, 614, 621, 672, 713]}, "(ζ, ζ, ζ)": {"ζ = 0": [-108, -108, -108, 0, 0, 0, 100, 100, 100, 104, 104, 104, 155, 155, 155, 188, 188, 188, 284, 284, 284, 322, 322, 322, 425, 425, 609, 609, 609, 731], "ζ = 1/4*": [-84, -60, -60, 51, 51, 85, 93, 94, 94, 109, 109, 116, 150, 150, 178, 189, 209, 209, 281, 281, 311, 318, 318, 352, 468, 468, 598, 598, 654, 738], "ζ = 1/2": [-33, 74, 74, 79, 79, 80, 80, 87, 94, 115, 115, 141, 141, 150, 163, 185, 230, 230, 287, 287, 303, 303, 358, 372, 546, 546, 552, 552, 722, 723]}}, "density_of_states": {"bin_width_cm-1": 40, "percent_of_modes": [1, 9, 22, 9, 9, 7, 0, 13, 3, 4, 1, 2, 2, 2, 3, 4, 1, 3, 2], "percent_imaginary": 3.4}, "mean_frequency_cm-1": null, "zero_point_energy_meV_per_atom": null, "vibrational_entropy_J_per_K_mol_atoms": null, "isochoric_heat_capacity_J_per_K_mol_atoms": null}, "structure": {"cell": {"a": 8.42}, "sites": [["Tl", "4a", 0, 0, 0], ["Ba", "8c", 0.25, 0.25, 0.25], ["Sb", "4b", 0.5, 0.5, 0.5], ["O", "24e", 0.2642, 0, 0]], "relaxed_in": "r²SCAN", "starting_structure": "a calculated one from the Open Quantum Materials Database"}, "ground_state": {"method": "r²SCAN", "program": "our DFT code", "energy_above_hull_meV_per_atom": 5, "magnetic_order": "none"}, "notes_on_the_results": {"notes": ["With so small a gap the electrons are smeared by 0.15 eV, as a metal's are, which can put some of them across it.", "The band gap in r²SCAN is too small for Born charges, so the LO–TO splitting is left out near Γ, and the top of each band of modes may be too low. So may the highest frequency, and any gap between the bands may be too wide or not be real.", "There are imaginary modes at 3 of the 3 wavevectors that were calculated. The lowest calculated mode is 108i cm⁻¹ at Γ. It has 100% of its kinetic energy on O. O moves furthest. So the crystal would distort at 0 K, unless zero-point motion prevents it. Heat can make such a structure stable, which harmonic phonons can't show.", "The sums over the modes don't count as values, since they need every mode to be real. With every imaginary mode, which is 3.4% of all, taken as a real one of the same size, the sums over the zone give a mean frequency of 257 cm⁻¹, a zero-point energy of 47.8 meV per atom, and at 298 K an entropy of 29.3 and a heat capacity of 21.2 J/(K·mol of atoms). The lowest gap in the spectrum runs from 232 to 279 cm⁻¹.", "The remaining notes are on the crystal's structure and ground state.", "The crystal lies 5 meV per atom above another structure of this formula, one built by analogy with a form of Ba₂LaSbO₆, in space group R-3.", "In r²SCAN, a gap as narrow as this crystal's is often half the real one, or less."]}, "run_times": {"this_property": ["Our DFT code, r²SCAN single point (10 atoms, 8×8×8 k-mesh): 12 s on 4 vCPUs (AMD EPYC).", "Our DFT code, r²SCAN single point, 12 runs: from 18 s (10 atoms, 8×8×8 k-mesh) to 44 s (20 atoms, 256 k-points) on 16 vCPUs (AMD EPYC), summing to 6.5 min.", "phonopy, phonon spectrum and thermal properties from given force constants (10 atoms): 2 s on 4 vCPUs (Intel Xeon).", "phonopy, phonon density of states from given force constants (10 atoms): 2 s on 4 vCPUs (Intel Xeon).", "phonopy, phonon dispersion from given force constants (10 atoms): 2 s on 4 vCPUs (Intel Xeon).", "Together these used 1.7 vCPU-hours."]}}